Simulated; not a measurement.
{"formula": "Cu2ZnGeS4", "space_group": "I-42m", "property": "point defect", "of": {"defect": "Cu on Zn's site"}, "method": {"name": "HSE06 supercell at one k-point, with the atoms held where r²SCAN left them after a search in PBEsol, and corrected for its size", "program": "VASP 6.6.1, with our DFT code for the band gap and the permittivities, our DFT code for the step to the valence-band top, and pydefect 0.10.1 for the correction", "known_error": "This sort of defect wasn't checked systematically, but donors' levels deeper than 0.1 eV were 0.3 eV from measured ones on average, and anion vacancies' 0.5 eV. Any check of this hybrid's levels against measurement, here or in the notes, used r²SCAN's step from the supercell's highest filled level to the valence-band top. None was repeated with the hybrid's own step, which is used here. That step is calculated in our DFT code, and is taken to be the same in VASP."}, "notes": ["Charges from +1 to −3 were calculated, in a supercell of 48 atoms whose images lie 9.9 Å apart. There, at one mean-value k-point, away from Γ, VASP relaxed 14 defect structures with PBEsol, and then, with r²SCAN, the best at each charge that the defect held. A relaxation stops, often at its first step in the second functional, once it is predicted to gain under 4 meV more in the first or 8 meV in the second, and that gain is counted. One that runs out of steps may have up to 50 meV left. The size correction (after Kumagai and Oba) uses a static permittivity of 10.0 to 10.7 by axis.", "Where Cu has a partly filled d or f shell, its levels are less sure, since its structures and spins are r²SCAN's, and a hybrid too can misplace such a shell.", "Only the nearest neighbours are listed, so longer bonds may be left out.", "The remaining notes are on the crystal's structure and ground state.", "r²SCAN puts Cu's and Ag's filled d levels too high, so such a compound's gap is typically 0.6 to 1.1 eV too narrow, and can close."], "caution": "Some of these results are doubtful; see the notes after them.", "values": {"host_band_gap_eV": 1.64, "stable_charges": [0, -1], "transition_levels": [{"charges": "0/-1", "above_valence_band_eV": null, "below_conduction_band_eV": null}]}, "structure": {"cell": {"a": 5.28, "c": 10.626}, "sites": [["Cu", "4d", 0, 0.5, 0.25], ["Zn", "2a", 0, 0, 0], ["Ge", "2b", 0, 0, 0.5], ["S", "8i", 0.2422, 0.2422, 0.373]], "relaxed_in": "r²SCAN", "starting_structure": "a calculated one from the Materials Project"}, "ground_state": {"method": "r²SCAN", "program": "our DFT code", "energy_above_hull_meV_per_atom": 0, "magnetic_order": "none"}, "notes_on_the_results": {"notes": ["VASP then ran HSE06 on two of the defect's structures and on the perfect cell, with the atoms held. Those are the states that were stable in r²SCAN or might become so, and the hybrid hasn't tested any other charge. The valence-band top is the perfect cell's highest level, moved by HSE06's own step from its k-point to the true top, and the gap of 1.6 eV is HSE06's by our DFT code. The step from the perfect cell's highest filled level to the valence-band top is 0.36 eV, by two HSE06 runs in our DFT code on r²SCAN's structures: the perfect supercell at its one k-point, and the crystal's own cell on a k-mesh. Having only one k-point shifts that level, usually downwards through the exact exchange, and counting the step from it cancels that error.", "A carrier that is widely spread in r²SCAN isn't shown to be localised in the hybrid. In so small a cell its exchange with itself and the size correction then make its level too deep, so that isn't settled. In our tests such acceptors came out 0.15 to 0.35 eV deeper than measured.", "As the Fermi level rises through the gap, the defect's charge goes from 0 to −1. (0/−1) isn't settled, and came out 0.14 eV above the valence-band top and 1.50 eV below the conduction-band bottom. No positive state was found to be stable in the gap.", "Counting from the valence-band top, the study from r²SCAN's energies, in the same gap, has (0/−1) shallow, about 0.087 eV from the valence-band top by a hydrogen-like model.", "At a charge of −1, it has 4 S at 2.30 Å, where Zn had 4 S at 2.35 Å. At a charge of 0, with one unpaired electron and 53% of the atoms' spin on four Cu and two S, it has 4 S at 2.27 to 2.31 Å, where Zn had 4 S at 2.35 Å.", "Another form of this crystal is 5 meV per atom lower, so this one may be unstable to a distortion that this supercell can't hold."]}, "run_times": {"this_property": ["Our DFT code, r²SCAN single point (8 atoms, 75 k-points): 4 s on 4 vCPUs (AMD EPYC).", "Our DFT code, HSE06 single point with band energies (8 atoms, 5×5×5 k-mesh, bands at 1 k-point): 28 s on 16 vCPUs (AMD EPYC).", "Our DFT code, r²SCAN single point with band energies (8 atoms, 147 k-points, bands at 4 k-points): 6 s on 4 vCPUs (AMD EPYC).", "Our DFT code, r²SCAN DFPT Γ-point phonons, permittivity and Born charges with their ground state (8 atoms, 245 k-points, 2,400-point non-uniform k-mesh for the field's response in a reduced basis): 9.8 min on 16 vCPUs (AMD EPYC).", "pydefect, finite-size charge corrections, 16 runs: 2 to 4 s each on 4 vCPUs, summing to 38 s.", "Our DFT code, HSE06 single point of the perfect supercell for the step to the valence-band top (48 atoms, 1 k-point): 35 s on 16 vCPUs (Intel Xeon).", "Our DFT code, HSE06 single point with band edges for the step to the valence-band top (8 atoms, 180 k-points): 59 s on 16 vCPUs (Intel Xeon).", "Its runs, timed or not, include those on the perfect crystal, and the semilocal search for the defect's structures."]}}